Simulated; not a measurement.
{"step": "Si2H6* + Cl* → SiH3SiH2* + HCl*", "face": "C54-TiSi₂(111)", "about": "Part of a network of reactions for the thermal atomic layer deposition of TiSi2 on itself. The slab was cut from the crystal at rev-vdW-DF2's lattice (a = 4.805, b = 8.267, c = 8.541 Å), and is 6.9 Å thick, with its lowest 42% of atoms held and Si outermost. In rev-vdW-DF2 it had the lowest surface energy of 26 endings of 9 low-index faces that aren't polar, each in its smallest cell, at chemical potentials midway between those of the film's equilibria with its two neighbouring solids. In rev-vdW-DF2's tests of this slab with Cl, CO and an adatom, a finer k-mesh than the energies' moved an energy of adsorption by up to 0.01 eV (1.1%), a wider cell (where the site was the same) by 0.006 eV (0.5%), and more held layers by 0.04 eV (3.5%), where the percentages are of those energies' mean size. The film is taken to be this form of the crystal, though it may grow in another, or be amorphous.", "method": "Plane-wave PAW DFT in our DFT code. rev-vdW-DF2 made the structures and vibrations, from starts that learned potentials proposed, and r²SCAN+rVV10, optB88-vdW and RPBE are single points on those structures. optB88-vdW is close kin to rev-vdW-DF2, so their agreement shows little, and RPBE has no dispersion, so it binds large fragments too weakly. A star marks what is adsorbed. Each fragment is alone in its cell on a clean face, where a film that grows is crowded and rough. Energies are electronic, with no zero-point energy unless they say so. The slab is Ti24Si48, with its lowest 30 atoms held, in a cell of 1.36 nm² by 25 Å, with a dipole correction. Its k-mesh is 2×2 shifted for structures and 3×3 for energies, which are extrapolated from a Gaussian smearing of 0.2 eV. Each energy had a search for lower electronic states. rev-vdW-DF2's also tested for a magnet, and the other methods have spin only where it found one. Wavenumbers are with the slab held still, so by the reduced mass the stretch of a bond to one of its atoms is too low, by up to about half where that atom is much the lighter. Reactants and products are each at their lowest found, and apart, from runs that aren't among those timed here. For a metal complex that any cycle doses, a whole silane, H2, O2, O3 and N2O, that is only among the forms in which it lands from the gas. Atoms count as bonded within 1.22 times the sum of their covalent radii plus 0.1 Å, and hollows of different stacking aren't told apart.", "search": "The learned potential PET-MAD began 18 scans and 40 guesses with the bonds half made, and refined the lowest, which it also tried at 24 other places. Another learned potential climbed from 32 copies of the lowest tops. DFT tried 2 of the lowest paths, and a lower one may exist. Moves between sites and conformers are taken to be faster than the step. One calculator jumped between all these structures, which is the likely cause of any warning on its trajectory's energy.", "known_errors": ["Against 15 barriers of small molecules on Ru, Rh, Ir and NiAl, derived from measurements (three are those of functionals that match molecular beams, one of them RPBE), the mean absolute error was 0.41 eV (46% of the mean size) in rev-vdW-DF2, 0.50 (55%) in r²SCAN+rVV10, 0.35 (39%) in optB88-vdW and 0.16 (18%) in RPBE. On average rev-vdW-DF2 put the 7 from the gas 0.56 eV (77%) too low, the 5 splittings on the surface 0.29 eV (31%) too low and the 3 recombinations 0.28 eV (22%) too high. In rev-vdW-DF2, 29 differences between them of over 0.2 eV (0.87 on average) were 58% off, and 86% had the right sign. So rev-vdW-DF2 missed our pass mark (0.2 eV and 25%, with differences under 50% off and 85% right in sign). RPBE met it. Trends between faces are barely tested. No measured case had a halogen, a precursor or a large ligand, or was on Mo or a silicide.", "A random 162 steps were searched again on PET-MAD alone, about three times as hard and from another seed. In rev-vdW-DF2 its top was over 0.1 eV lower (about 14% of a typical barrier) in 24, and that much higher in 11. Only 10 of the lower ones were converged saddles that lead to the products, and those were at most 0.5 eV lower.", "As a test of the program alone, VASP made r²SCAN+rVV10 single points on the same structures for 1099 steps of smaller fragments without spin. Its barriers differed from our DFT code's by a mean 0.004 eV (0.6% of their mean size), and by at most 0.03."], "outcome": "On the lowest proposed path DFT couldn't converge this step's saddle, so the barrier is only an estimate, which may be too high or too low. The top is no stationary point: DFT relaxed it with its reacting coordinates held where PET-MAD's path was highest, and with springs on any other bond within the adsorbate that was about to part. ", "reaction_energy_eV": {"rev-vdW-DF2": 0.73, "r²SCAN+rVV10": 0.77, "optB88-vdW": 0.7, "RPBE": 0.49, "range": "0.28 eV, 42% of their mean size (0.07 eV without RPBE)", "signs": "agree"}, "in_rev-vdW-DF2": {"apart": {"Si2H6*": "Si to 1 Si and 1 Ti; H to 1 Si and 1 Ti", "Cl*": "Cl to 1 Si and 1 Ti", "HCl*": "no bond to the slab", "SiH3SiH2*": "Si to 1 Si and 1 Ti; H to 1 Ti"}, "at_the_top": {"bonds_to_the_slab_Å": {"Si5–Si(s)": [2.42], "Si5–Ti(s)": [2.89], "H6–Ti(s)": [1.94], "Cl9–Ti(s)": [2.67]}, "own_bonds_Å": {"Si1–H2": 1.49, "Si1–H3": 1.49, "Si1–H4": 1.5, "Si1–Si5": 2.36, "Si5–H6": 1.59, "Si5–H8": 1.5, "H7–Cl9": 1.57}, "bader_charge_e": -0.52, "bader_charges_e": {"Si1": 1.99, "H2": -0.64, "H3": -0.65, "H4": -0.64, "Si5": 1.06, "H6": -0.62, "H7": 0.09, "H8": -0.63, "Cl9": -0.48}, "work_function_eV": {"clean": 4.68, "with_it": 4.65}, "d_band_centre_of_the_bonded_atoms_when_clean_eV": 1.13, "largest_move_of_a_slab_atom_Å": 0.15, "wavenumbers_cm-1": "774i 54 66 86 105 128 141 169 202 253 363 409 470 476 583 681 688 735 833 902 908 1103 1597 2101 2132 2150 2154"}}, "run_times": ["a search for a fragment's poses with the learned potential PET-MAD (80 atoms): 400 s on 16 vCPUs (AMD EPYC).", "a search for a step's saddles with the learned potential PET-MAD (81 atoms): 2,494 s on 16 vCPUs (AMD EPYC).", "rev-vdW-DF2 search for a saddle and its ends in our DFT code, with the learned potential PET-MAD choosing the steps, 2 runs (81 atoms): 697 to 3,599 s each on 16 vCPUs (AMD EPYC).", "rev-vdW-DF2 relaxation of a slab in our DFT code (72 atoms): 25 s on 16 vCPUs (AMD EPYC).", "rev-vdW-DF2 single point on a slab in our DFT code, with a search for lower electronic states, 3 runs (72 to 81 atoms): 14 to 283 s each on 16 vCPUs (AMD EPYC).", "r²SCAN+rVV10 single point on a slab in our DFT code, with a search for lower electronic states, 2 runs (72 to 81 atoms): 85 to 169 s each on 16 vCPUs (AMD EPYC).", "optB88-vdW single point on a slab in our DFT code, with a search for lower electronic states, 2 runs (72 to 81 atoms): 27 to 39 s each on 16 vCPUs (AMD EPYC).", "RPBE single point on a slab in our DFT code, with a search for lower electronic states, 2 runs (72 to 81 atoms): 19 to 36 s each on 16 vCPUs (AMD EPYC).", "searches for saddles and their ends with a learned potential, and not DFT (81 atoms): 18 s on one shared H100.", "rev-vdW-DF2 force constants of an adsorbate by finite differences in our DFT code, 2 runs (81 atoms): 374 to 376 s each on 16 vCPUs (AMD EPYC)."]}